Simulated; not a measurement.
{"title": "Infrared bands before and after a step. First ligand exchange, on amorphous HfO₂ with 6.7 OH per nm²: HfCl₄ binds at O–H and loses Cl as HCl", "sort": "first ligand exchange", "process": "Steps of this sort occur in a precursor's half-cycle of atomic layer deposition. These molecules and this surface are one of many combinations that were calculated for comparison, and need not be a working process.", "equation": "O–H* + HfCl₄ → O–HfCl₃* + HCl", "notation": "A star marks what is bound to the surface.", "surface": "amorphous HfO₂ with 6.7 OH per nm²", "molecules": ["HfCl₄, hafnium tetrachloride", "HCl, hydrogen chloride"], "series": [{"series": "on several surfaces: HfCl₄ binds at X–H and loses Cl as HCl", "what_changes": "the surface", "here": "amorphous HfO₂ with 6.7 OH per nm²"}, {"series": "on amorphous HfO₂ with 6.7 OH per nm²: MCl₄ binds at O–H and loses Cl as HCl", "what_changes": "the central atom M", "here": "Hf"}, {"series": "on amorphous HfO₂ with 6.7 OH per nm²: HfL₄ binds at O–H and loses L as HL", "what_changes": "the ligand L", "here": "Cl"}], "method": {"structures": "The slab was cut from a glass that the learned potential PET-MAD-S 1.6 quenched from the melt, and that r²SCAN+rVV10 relaxed to zero stress. Its lower part is held, and carries three split water molecules. That potential placed the water, and annealed the slab, and r²SCAN+rVV10 then chose among several forms. This is one patch of 1.2 nm² of one glass, whose sites differ from each other and from other patches'. A learned potential (or in a few steps a rule) proposed the step's product, and r²SCAN+rVV10 in our DFT code relaxed it and the surface before the step. Lower forms may exist. The periodic cell is 11.05 by 10.82 Å at 92°, with about 10 Å of vacuum along z. For this record each method relaxed all but the 49 held atoms again, in that same cell, by our quasi-Newton optimiser on VASP's forces, to 0.015 eV/Å unless a doubt says otherwise.", "dft": "Plane-wave PAW DFT in VASP 6.6.1, with a cutoff of 520 eV, the Γ point alone, Gaussian smearing of 0.01 eV, a dipole correction, and no spin unless a note says so. A value is r²SCAN+rVV10's unless it names another method.", "vibrations": "Each method's force constants are from central differences of its forces, at ±0.03 Å, or ±0.015 Å for an H on C, N, O, F or another H. Only the atoms whose positions are listed move: the added and the reacting groups, some other groups whose bond to H the step stretches, shortens or turns, and some of the atoms that hold them. The others are held in place, and atoms that a translation of the slab relates share their constants.", "bands": "A band gathers nearby modes with one assignment, and gives their summed intensity and their mean wavenumber, weighted by the intensities of r²SCAN+rVV10's modes. Another method's modes, and those with every moving H replaced by D, are matched by overlap, and left out where that is poor. Modes under 300 cm⁻¹ aren't given, nor the slab's own, nor most that are dark because like groups move out of phase. A band's coupling is the kinetic energy that the held neighbours would have as free masses, as a share of its own. It's stated from 4%, where the band is less sure, and the band is left out from 8%, or from 30% for a ligand's own motion. Some that are given still lie among the slab's own phonons, and would mix with them.", "assignments": "Our code makes the assignments, by each bond's share of the potential energy and the bends' kinetic energies. Shares are rough for bends, and for bonds in a ring or a bridge, so a name with a share under half is unsure too. “On” lists a group's bonded neighbours, and a dash says nothing of a bond's order. Symmetric and antisymmetric compare a bridge's bonds to like atoms, and otherwise the like bonds of the atom that is named first. A group is called hydrogen-bonded if its H points towards a C, N, O or F within 2.2 Å, and weakly so within 2.6 Å. Those limits are 2.3 and 2.9 Å for a heavier chalcogen or halogen, and 1.8 and 2.05 Å for a hydride. A force constant is the Cartesian one between the bond's two atoms, along the bond, and not a valence one.", "intensities": "An intensity is the usual double-harmonic one, per mole of cells, for only the named directions of the field. The normal one is from the slope of the whole cell's dipole, so it includes the slab's screening, and is that for a field in the vacuum. That slope is found from the forces in fields of ±0.1 V/Å in PBEsol, and otherwise from the displacements. The in-plane one sums both directions, from PBEsol's Born charges by perturbation theory, with no dipole correction. These are rough on so few k-points, and what their sum misses zero by is taken off the slab's own heavy atoms.", "anharmonicity": "“With anharmonicity” is an estimate for stretches of H, which takes each bond as a Morse oscillator whose exponent is from DFT's forces at ±0.06 Å, with one exponent for all of a carbon's H. It's rough for hydrogen-bonded groups."}, "known_errors": ["Against 27 measured bands of groups on oxides and nitrides, mostly as powders or films, r²SCAN+rVV10's wavenumbers (with anharmonicity for stretches of H, and otherwise harmonic) are a median 1.5% off, or 27 cm⁻¹, with 11 too high. 25 are within 6%, and the worst is 9% off. Of 24 differences of 20 cm⁻¹ or more between like bands, 19 have the right sign, and their median error is 60%. 2 more measured bands couldn't be matched with a calculated one. 1 hadn't finished, and couldn't turn the verdict. That missed our marks, which were a median of 2.5%, nine in ten within 6%, four signs in five, and differences to 50%.", "Intensities weren't checked on surfaces. In 21 measured bands of 8 small gases, r²SCAN+rVV10's are a median 18% off, and lie between 0.7 and 1.6 times the measured ones, which are themselves unsure by 10 to 20%.", "On 10 structures, letting one more shell of atoms move moved the bands above 1200 cm⁻¹ by a median of under 0.1% (at most 0.9%), and moved or split the lower ones by a median 0.7% (at most 7.4%). The former's intensities of over 10 km/mol changed by a median of under 1% (at most 87%).", "On 10 structures, a cutoff of 800 eV with finer grids (or on a metal a finer k-mesh and semicore shells) moved the bands above 1200 cm⁻¹ by a median 0.4% (at most 0.9%), and moved or split the lower ones by a median 0.2% (at most 2.1%). The former's intensities of over 10 km/mol changed by a median 3% (at most 25%).", "Wavenumbers are unscaled, and are for this one structure at rest, with its periodic images moving in phase. Overtones, Fermi resonances, line widths, temperature, other conformers and sites, and coupling to groups that are held are all left out."], "before_the_step": {"moving_atoms": "Hf₂H₄O₄", "modes_given": "13 of 30", "bands": [{"assignment": "O–H stretch of OH on Hf", "at": "O103", "modes": 1, "harmonic_per_cm": {"r²SCAN+rVV10": 3841, "rev-vdW-DF2": 3722, "PBEsol": 3747}, "with_anharmonicity_per_cm": 3654, "harmonic_with_D_per_cm": 2797, "bond_Å": {"r²SCAN+rVV10": 0.959, "rev-vdW-DF2": 0.969, "PBEsol": 0.969}, "force_constant_eV_per_Å2": 50.8}, {"assignment": "O–H stretch of OH on two Hf", "at": "O94", "modes": 1, "harmonic_per_cm": {"r²SCAN+rVV10": 3816, "rev-vdW-DF2": 3687, "PBEsol": 3693}, "with_anharmonicity_per_cm": 3628, "harmonic_with_D_per_cm": 2779, "bond_Å": {"r²SCAN+rVV10": 0.961, "rev-vdW-DF2": 0.971, "PBEsol": 0.972}, "force_constant_eV_per_Å2": 49.7}, {"assignment": "O–H stretch of hydrogen-bonded OH on Hf", "at": "O100", "modes": 1, "harmonic_per_cm": {"r²SCAN+rVV10": 3646, "rev-vdW-DF2": 3514, "PBEsol": 3473}, "with_anharmonicity_per_cm": 3440, "harmonic_with_D_per_cm": 2655, "bond_Å": {"r²SCAN+rVV10": 0.97, "rev-vdW-DF2": 0.981, "PBEsol": 0.985}, "force_constant_eV_per_Å2": 45.8, "hydrogen_bond": "2.19 Å from H to O"}, {"assignment": "O–H stretch of hydrogen-bonded OH on two Hf", "at": "O77", "modes": 1, "harmonic_per_cm": {"r²SCAN+rVV10": 3528, "rev-vdW-DF2": 3329, "PBEsol": 3331}, "with_anharmonicity_per_cm": 3313, "harmonic_with_D_per_cm": 2570, "bond_Å": {"r²SCAN+rVV10": 0.978, "rev-vdW-DF2": 0.993, "PBEsol": 0.994}, "force_constant_eV_per_Å2": 43.0, "hydrogen_bond": "2.18 Å from H to O"}, {"assignment": "bend of OH on two Hf", "at": "O77", "modes": 1, "harmonic_per_cm": {"r²SCAN+rVV10": 929, "rev-vdW-DF2": 941, "PBEsol": 941}, "harmonic_with_D_per_cm": 690}, {"assignment": "bend of OH on Hf", "at": "O100", "modes": 1, "harmonic_per_cm": {"r²SCAN+rVV10": 822, "rev-vdW-DF2": 818, "PBEsol": 833}, "harmonic_with_D_per_cm": 611}, {"assignment": "bend of OH on two Hf", "at": "O94", "modes": 1, "harmonic_per_cm": {"r²SCAN+rVV10": 760, "rev-vdW-DF2": 744, "PBEsol": 726}, "harmonic_with_D_per_cm": 616}, {"assignment": "bend of OH on two Hf", "at": "O77", "modes": 1, "harmonic_per_cm": {"r²SCAN+rVV10": 722, "rev-vdW-DF2": 740, "PBEsol": 745}, "harmonic_with_D_per_cm": 527}, {"assignment": "torsion of OH on Hf", "at": "O100", "share_percent": 79, "modes": 1, "harmonic_per_cm": {"r²SCAN+rVV10": 676, "rev-vdW-DF2": 670, "PBEsol": 706}, "harmonic_with_D_per_cm": 472}, {"assignment": "Hf–O stretch of OH on Hf", "at": "O100 O103", "share_percent": 63, "mixed_with": "bend of OH on Hf (16%)", "modes": 2, "harmonic_per_cm": {"r²SCAN+rVV10": 570, "rev-vdW-DF2": 547, "PBEsol": 557}, "range_per_cm": [543, 575], "bond_Å": {"r²SCAN+rVV10": 2.01, "rev-vdW-DF2": 2.023, "PBEsol": 2.013}, "force_constant_eV_per_Å2": 14.5}, {"assignment": "symmetric Hf–O stretch of OH on two Hf", "at": "O94", "share_percent": 52, "mixed_with": "Hf–O stretch of OH on Hf (25%)", "coupling_percent": 6, "modes": 1, "harmonic_per_cm": {"r²SCAN+rVV10": 521, "rev-vdW-DF2": 502, "PBEsol": 511}, "harmonic_with_D_per_cm": 478, "bond_Å": {"r²SCAN+rVV10": 2.113, "rev-vdW-DF2": 2.123, "PBEsol": 2.109}, "force_constant_eV_per_Å2": 7.9}, {"assignment": "bend of OH on two Hf", "at": "O94", "coupling_percent": 6, "modes": 1, "harmonic_per_cm": {"r²SCAN+rVV10": 455, "rev-vdW-DF2": 445, "PBEsol": 450}, "harmonic_with_D_per_cm": 339}], "strongest_left_out_for_their_coupling": ["antisymmetric Hf–O stretch of OH on two Hf", "torsion of OH on Hf", "Hf–O stretch of OH on two Hf"], "agreement": "rev-vdW-DF2's wavenumbers lie a mean 2.1% below r²SCAN+rVV10's, and it agrees on the order of 19 of 19 pairs of bands 20 to 200 cm⁻¹ apart. PBEsol's wavenumbers lie a mean 1.3% below r²SCAN+rVV10's, and it agrees on the order of 18 of 19 pairs of bands 20 to 200 cm⁻¹ apart.", "positions_Å": "Hf55 4.19 4.67 15.54; Hf71 7.42 6.70 14.12; O77 6.25 10.70 15.45; O94 2.96 6.45 15.91; H95 3.18 6.91 16.72; O100 6.64 7.65 15.70; H101 6.05 7.14 16.28; O103 4.91 5.53 17.23; H104 5.66 5.20 17.73; H105 6.15 9.77 15.74"}, "after_the_step": {"moving_atoms": "Hf₃H₃O₄Cl₃", "modes_given": "14 of 39", "bands": [{"assignment": "O–H stretch of weakly hydrogen-bonded OH on two Hf", "at": "O94 O100", "modes": 2, "harmonic_per_cm": {"r²SCAN+rVV10": 3737, "rev-vdW-DF2": 3612, "PBEsol": 3620}, "range_per_cm": [3732, 3747], "by_field_per_cm": {"normal": 3746, "in_plane": 3736}, "with_anharmonicity_per_cm": 3543, "harmonic_with_D_per_cm": 2720, "bond_Å": {"r²SCAN+rVV10": 0.965, "rev-vdW-DF2": 0.975, "PBEsol": 0.976}, "force_constant_eV_per_Å2": 47.7, "hydrogen_bond": "2.57 Å from H to Cl or O"}, {"assignment": "O–H stretch of weakly hydrogen-bonded OH on two Hf", "at": "O77", "modes": 1, "harmonic_per_cm": {"r²SCAN+rVV10": 3676, "rev-vdW-DF2": 3535, "PBEsol": 3471}, "with_anharmonicity_per_cm": 3470, "harmonic_with_D_per_cm": 2677, "bond_Å": {"r²SCAN+rVV10": 0.968, "rev-vdW-DF2": 0.979, "PBEsol": 0.984}, "force_constant_eV_per_Å2": 46.5, "hydrogen_bond": "2.56 Å from H to Cl"}, {"assignment": "bend of OH on two Hf", "at": "O100", "modes": 1, "harmonic_per_cm": {"r²SCAN+rVV10": 884, "rev-vdW-DF2": 861, "PBEsol": 867}, "harmonic_with_D_per_cm": 676}, {"assignment": "bend of OH on two Hf", "at": "O77 O94", "share_percent": 73, "mixed_with": "antisymmetric Hf–O stretch of O on two Hf (19%)", "modes": 2, "harmonic_per_cm": {"r²SCAN+rVV10": 820, "rev-vdW-DF2": 803, "PBEsol": 803}, "range_per_cm": [811, 825], "by_field_per_cm": {"normal": 812, "in_plane": 822}}, {"assignment": "antisymmetric Hf–O stretch of O on two Hf", "at": "O103", "share_percent": 59, "mixed_with": "bend of OH on two Hf (31%)", "modes": 1, "harmonic_per_cm": {"r²SCAN+rVV10": 795, "rev-vdW-DF2": 775, "PBEsol": 766}, "bond_Å": {"r²SCAN+rVV10": 1.906, "rev-vdW-DF2": 1.916, "PBEsol": 1.91}, "force_constant_eV_per_Å2": 23.8}, {"assignment": "bend of OH on two Hf", "at": "O77 O100", "mixed_with": "antisymmetric Hf–O stretch of OH on two Hf (16%)", "modes": 1, "harmonic_per_cm": {"r²SCAN+rVV10": 606, "rev-vdW-DF2": 593, "PBEsol": 593}}, {"assignment": "Hf–O stretch of OH on two Hf", "at": "O94", "share_percent": 76, "coupling_percent": 7, "modes": 1, "harmonic_per_cm": {"r²SCAN+rVV10": 541, "rev-vdW-DF2": 527, "PBEsol": 534}, "harmonic_with_D_per_cm": 503, "bond_Å": {"r²SCAN+rVV10": 2.098, "rev-vdW-DF2": 2.111, "PBEsol": 2.097}, "force_constant_eV_per_Å2": 8.5}, {"assignment": "antisymmetric Hf–O stretch of OH on two Hf", "at": "O100", "share_percent": 77, "modes": 1, "harmonic_per_cm": {"r²SCAN+rVV10": 519, "rev-vdW-DF2": 501, "PBEsol": 516}, "bond_Å": {"r²SCAN+rVV10": 2.124, "rev-vdW-DF2": 2.136, "PBEsol": 2.117}, "force_constant_eV_per_Å2": 8.2}, {"assignment": "bend of OH on two Hf", "at": "O94", "share_percent": 67, "mixed_with": "Hf–O stretch of OH on two Hf (18%)", "modes": 1, "harmonic_per_cm": {"r²SCAN+rVV10": 493, "rev-vdW-DF2": 476, "PBEsol": 481}}, {"assignment": "symmetric Hf–O stretch of OH on two Hf", "at": "O77 O100", "share_percent": 80, "coupling_percent": 5, "modes": 2, "harmonic_per_cm": {"r²SCAN+rVV10": 458, "rev-vdW-DF2": 445, "PBEsol": 450}, "range_per_cm": [451, 478], "by_field_per_cm": {"normal": 465, "in_plane": 458}, "harmonic_with_D_per_cm": 453, "bond_Å": {"r²SCAN+rVV10": 2.133, "rev-vdW-DF2": 2.142, "PBEsol": 2.128}, "force_constant_eV_per_Å2": 7.6}, {"assignment": "Hf–Cl stretch of Cl on Hf", "at": "Cl109", "share_percent": 63, "mixed_with": "antisymmetric Hf–O stretch of OH on two Hf (15%)", "coupling_percent": 9, "modes": 1, "harmonic_per_cm": {"r²SCAN+rVV10": 372, "rev-vdW-DF2": 362, "PBEsol": 370}, "harmonic_with_D_per_cm": 367, "bond_Å": {"r²SCAN+rVV10": 2.351, "rev-vdW-DF2": 2.358, "PBEsol": 2.345}, "force_constant_eV_per_Å2": 13.4}], "strongest_left_out_for_their_coupling": ["Hf–O stretch of OH on two Hf", "antisymmetric Hf–O stretch of OH on two Hf", "symmetric Hf–O stretch of O on two Hf"], "agreement": "rev-vdW-DF2's wavenumbers lie a mean 2.9% below r²SCAN+rVV10's, and it agrees on the order of 19 of 19 pairs of bands 20 to 200 cm⁻¹ apart. PBEsol's wavenumbers lie a mean 2.3% below r²SCAN+rVV10's, and it agrees on the order of 19 of 19 pairs of bands 20 to 200 cm⁻¹ apart.", "positions_Å": "Hf55 4.15 4.70 15.54; Hf71 7.48 6.63 14.14; O77 6.27 10.88 15.55; O94 2.94 6.49 15.91; H95 3.09 7.02 16.70; O100 6.60 7.71 15.75; H101 6.01 8.43 15.52; O103 4.93 5.43 17.27; H105 6.17 10.30 16.32; Hf106 6.22 6.75 17.60; Cl107 8.15 5.51 16.70; Cl109 6.97 6.68 19.83; Cl110 4.81 8.74 17.84"}, "difference_spectrum": {"about": "r²SCAN+rVV10's harmonic spectrum of the moving groups alone, after the step less before, for a field along the normal, with Gaussian lines 20 cm⁻¹ wide at half height. These are its largest peaks above 990 cm⁻¹ that come from the bands given, each as the km/mol of one line of the same height. A band that only shifts makes a loss beside a gain, though one of the two can be too low or too weak to be listed. Gases aren't included. Nor are any groups that were held, whose intensities can change by as much or more, as an adsorbate screens or turns them.", "peaks": [{"per_cm": 3816, "mostly": "O–H stretch of OH on two Hf"}, {"per_cm": 3747, "mostly": "O–H stretch of weakly hydrogen-bonded OH on two Hf"}, {"per_cm": 3676, "mostly": "O–H stretch of weakly hydrogen-bonded OH on two Hf"}, {"per_cm": 3646, "mostly": "O–H stretch of hydrogen-bonded OH on Hf"}, {"per_cm": 3528, "mostly": "O–H stretch of hydrogen-bonded OH on two Hf"}], "held_groups": "By PBEsol's forces in fields of ±0.1 V/Å, and with each bond as a local mode, the held bonds' stretches' summed normal intensity goes from 313 to 360 km/mol for 4 O–H."}, "run_times": ["r²SCAN+rVV10 relaxation in VASP, after a rough warm-up in PBEsol, 2 runs (105 to 108 atoms): 1,947 to 2,853 s each on 32 vCPUs (AMD EPYC).", "r²SCAN+rVV10 force constants and dipole derivatives by finite differences in VASP, after a rough warm-up in PBEsol, 10 runs (105 to 108 atoms): 1,882 to 12,800 s each on 32 vCPUs (AMD EPYC).", "rev-vdW-DF2 relaxation in VASP, after a rough warm-up in PBEsol, 2 runs (105 to 108 atoms): 2,676 to 4,489 s each on 16 vCPUs (AMD EPYC).", "rev-vdW-DF2 force constants and dipole derivatives by finite differences in VASP, after a rough warm-up in PBEsol, 8 runs (105 to 108 atoms): 1,565 to 11,658 s each on 16 vCPUs (AMD EPYC, Intel Xeon).", "PBEsol relaxation in VASP, after a rough warm-up in PBEsol, 2 runs (105 to 108 atoms): 1,474 to 1,779 s each on 16 vCPUs (AMD EPYC).", "PBEsol force constants and dipole derivatives by finite differences in VASP, after a rough warm-up in PBEsol, 8 runs (105 to 108 atoms): 730 to 4,330 s each on 16 vCPUs (AMD EPYC).", "PBEsol Born charges by perturbation theory in VASP, after a rough warm-up in PBEsol, 2 runs (105 to 108 atoms): 2,926 to 3,014 s each on 16 vCPUs (AMD EPYC).", "PBEsol forces in two fields along the normal in VASP, after a rough warm-up in PBEsol, 2 runs (105 to 108 atoms): 536 to 539 s each on 16 vCPUs (AMD EPYC)."]}